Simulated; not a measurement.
{"formula": "Mn3Sn", "space_group": "Pm-3n", "property": "Bader charges", "method": {"name": "r²SCAN, with Bader's analysis of the density", "program": "our DFT code", "known_error": "In our tests on over 100 crystals, our DFT code's and VASP's mean charges of an element differed by 0.01 e in the median, and by about 0.3 e at most, in perchlorates, where our DFT code's match a calculation with all the electrons."}, "notes": ["A Bader charge is not an oxidation state: in a salt it's usually smaller, and in an alloy it also counts how the atoms share the space.", "Our own script averages the atoms' charges, and gives any maximum of the density on a bond between two like atoms of a non-metal or metalloid to those atoms.", "Electrons between the atoms, as in an electride, count as an atom's unless the density has a maximum there.", "The values leave out spin–orbit coupling.", "The remaining notes are on the crystal's structure and ground state.", "r²SCAN can give a metal moments that are too large, or that the real one lacks, and can choose the wrong order.", "r²SCAN's large moments on Mn made several metals' volumes over 5% too large in our tests."], "caution": "The crystal's structure or ground state is in some doubt; see the notes after the results.", "structure": {"cell": {"a": 5.118}, "sites": [["Mn", "6c", 0.25, 0, 0.5], ["Sn", "2a", 0, 0, 0]], "relaxed_in": "r²SCAN", "starting_structure": "a calculated one from the Alexandria database"}, "values": {"mean_charges_e": {"Mn": 0.27, "Sn": -0.8}, "mean_basin_volumes_Å3": {"Mn": 14.5, "Sn": 23.5}}, "ground_state": {"method": "r²SCAN", "program": "our DFT code", "energy_above_hull_meV_per_atom": 51, "magnetic_order": "ferrimagnetic"}, "notes_on_the_results": {"notes": ["The remaining notes are on the crystal's structure and ground state.", "The crystal lies 51 meV per atom above another structure of this formula, one built by analogy with a form of Ni₃Sn, in space group Pm-3m.", "Another structure of this formula, a measured one (COD 1522909) in space group P6_3/mmc, lies 34 meV per atom below the crystal.", "In its magnetic order, a distortion strains the crystal by up to 0.9% and shifts atoms by up to 0.03 Å, which is averaged out in the structure that is given."]}, "run_times": {"this_property": ["Our DFT code, r²SCAN single point with Bader charges (8 atoms, 686 k-points, spin-polarised): 2.1 min on 4 vCPUs (Intel Xeon)."]}}